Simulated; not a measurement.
{"material": "amorphous Ca₀.₇Y₀.₃O₁.₁₅ on 4H-SiC", "family": "amorphous insulators on GaN and silicon carbide", "design": {"channel": "4H-SiC", "host": "Ca", "guest": "Y", "share": 0.3, "nitrogen": 0}, "what": "one periodic stack of partly crystallised Ca₀.₇Y₀.₃O₁.₁₅ and 4H-SiC(0001), with two interfaces", "formula": "Ca33Y14C120H24O66Si120", "method": "Quenched from the melt with the learned potential PET-MAD, and partly relaxed in r²SCAN with the channel's inner planes held. The barriers use this stack's line-up, HSE06 edges for the channel, and dielectric-dependent PBE0 edges for the vibrating glass. The channel is two mirrored halves, whose backs are capped with hydrogen and face each other across a gap.", "check_against_measurements": {"summary": "Barriers for holes were compared with 18 photoemission values from three groups, mostly of simple oxides on GaN. A change of insulator within one group's values was 0.63 eV off, against 1.03 eV for predicting no change, but among the metal oxides alone it was hardly better than predicting no change. Barriers for electrons failed the same check (1.6 eV off, no better than no change), and oxynitrides, the interface's own dipole and the other properties are unchecked.", "properties": {"barrier for holes": {"bar": "missed, with an error in a change of 0.63 eV, where 0.5 was allowed and predicting no change gives 1.03", "least_change_taken_as_resolved": "0.65 eV"}}, "failed": {"barrier for electrons": "an error in a change of 1.63 eV, against a bar of 0.50 and 1.60 for predicting no change"}}, "known_limit": "Against 12 measured cases on GaN and SiC, ten of this method's conduction edges were within about 0.8 eV, as often high as low. MgO's was about 3 eV too low, and that of an oxide of Al and Ti 1.5 eV too high. So a change in the barrier for electrons between insulators was no better than predicting none.", "caveats": ["By our own rule, a cell is partly crystallised if its cations' strongest Bragg peak is over half a perfect crystal's. Glassy ones have 0.15 to 0.4 of it, and some lie between.", "The hybrid's gaps of these glasses can miss those of real films by about 2 eV either way. Silica's is 9.9 eV against a measured 8.9 (Afanas'ev and Stesmans, 2000), and MgO's barriers on GaN are 2.3 eV for holes and 0.1 for electrons, against a measured 1.2 and 2.8 (Supardan and colleagues, 2019)."], "quench_ps": 13.8, "partly_crystallised": true, "strongest_bragg_peak_of_the_cations": 0.699, "barriers_ev": {"electrons": -1.723, "holes": 3.73}, "r2scan_gap_at_one_k_point_ev": 0.114, "largest_force_left_ev_angstrom": 0.368, "structure_from_learned_potential": {"lattice_angstrom": [[9.228, 5.328, 0.0], [-9.228, 5.328, 0.0], [0.0, 0.0, 51.217]], "sites_fractional": [["Si", 0.9974, 0.4974, 0.5357], ["Si", 0.1697, 0.8427, 0.5353], ["Si", 0.9901, 0.0005, 0.5353], ["Si", 0.1766, 0.3355, 0.5357], ["Si", 0.3237, 0.6683, 0.5356], ["Si", 0.3304, 0.1649, 0.5358], ["Si", 0.5032, 0.509, 0.5354], ["Si", 0.6636, 0.8314, 0.5362], ["Si", 0.5097, 0.002, 0.5357], ["Si", 0.6566, 0.3346, 0.5353], ["Si", 0.8442, 0.669, 0.5354], ["Si", 0.8365, 0.1757, 0.536], ["C", 0.1597, 0.6693, 0.5229], ["C", 0.3399, 0.0037, 0.5233], ["C", 0.1642, 0.1641, 0.5231], ["C", 0.3354, 0.5061, 0.523], ["C", 0.4973, 0.8305, 0.5231], ["C", 0.4926, 0.3359, 0.5227], ["C", 0.6737, 0.6701, 0.5234], ["C", 0.8262, 0.0026, 0.523], ["C", 0.6688, 0.1727, 0.5229], ["C", 0.8312, 0.4971, 0.523], ["C", 0.0023, 0.8394, 0.5226], ["C", 0.0069, 0.3364, 0.5233], ["Si", 0.1651, 0.667, 0.4862], ["Si", 0.3347, 0.0008, 0.4863], ["Si", 0.1662, 0.1661, 0.4863], ["Si", 0.3337, 0.5011, 0.4862], ["Si", 0.4996, 0.8326, 0.4863], ["Si", 0.4983, 0.3336, 0.4861], ["Si", 0.6681, 0.6674, 0.4864], ["Si", 0.8315, 0.0004, 0.4863], ["Si", 0.6671, 0.1677, 0.4863], ["Si", 0.8329, 0.4992, 0.4862], ["Si", 0.0004, 0.8344, 0.4861], ["Si", 0.0013, 0.3338, 0.4864], ["C", 0.1667, 0.5, 0.4737], ["C", 0.3333, 0.8333, 0.4737], ["C", 0.1667, 1.0, 0.4737], ["C", 0.3333, 0.3333, 0.4737], ["C", 0.5, 0.6667, 0.4737], ["C", 0.5, 0.1667, 0.4737], ["C", 0.6667, 0.5, 0.4737], ["C", 0.8333, 0.8333, 0.4737], ["C", 0.6667, 1.0, 0.4737], ["C", 0.8333, 0.3333, 0.4737], ["C", 0.0, 0.6667, 0.4737], ["C", 0.0, 0.1667, 0.4737], ["Si", 0.1667, 0.5, 0.4367], ["Si", 0.3333, 0.8333, 0.4367], ["Si", 0.1667, 1.0, 0.4367], ["Si", 0.3333, 0.3333, 0.4367], ["Si", 0.5, 0.6667, 0.4367], ["Si", 0.5, 0.1667, 0.4367], ["Si", 0.6667, 0.5, 0.4367], ["Si", 0.8333, 0.8333, 0.4367], ["Si", 0.6667, 1.0, 0.4367], ["Si", 0.8333, 0.3333, 0.4367], ["Si", 0.0, 0.6667, 0.4367], ["Si", 0.0, 0.1667, 0.4367], ["C", 0.1667, 0.6667, 0.4244], ["C", 0.3333, 0.0, 0.4244], ["C", 0.1667, 0.1667, 0.4244], ["C", 0.3333, 0.5, 0.4244], ["C", 0.5, 0.8333, 0.4244], ["C", 0.5, 0.3333, 0.4244], ["C", 0.6667, 0.6667, 0.4244], ["C", 0.8333, 0.0, 0.4244], ["C", 0.6667, 0.1667, 0.4244], ["C", 0.8333, 0.5, 0.4244], ["C", 0.0, 0.8333, 0.4244], ["C", 0.0, 0.3333, 0.4244], ["Si", 0.1667, 0.6667, 0.3876], ["Si", 0.3333, 0.0, 0.3876], ["Si", 0.1667, 0.1667, 0.3876], ["Si", 0.3333, 0.5, 0.3876], ["Si", 0.5, 0.8333, 0.3876], ["Si", 0.5, 0.3333, 0.3876], ["Si", 0.6667, 0.6667, 0.3876], ["Si", 0.8333, 0.0, 0.3876], ["Si", 0.6667, 0.1667, 0.3876], ["Si", 0.8333, 0.5, 0.3876], ["Si", 0.0, 0.8333, 0.3876], ["Si", 0.0, 0.3333, 0.3876], ["C", 1.0, 0.5, 0.3754], ["C", 0.1667, 0.8333, 0.3754], ["C", 0.0, 0.0, 0.3754], ["C", 0.1667, 0.3333, 0.3754], ["C", 0.3333, 0.6667, 0.3754], ["C", 0.3333, 0.1667, 0.3754], ["C", 0.5, 0.5, 0.3754], ["C", 0.6667, 0.8333, 0.3754], ["C", 0.5, 1.0, 0.3754], ["C", 0.6667, 0.3333, 0.3754], ["C", 0.8333, 0.6667, 0.3754], ["C", 0.8333, 0.1667, 0.3754], ["Si", 1.0, 0.5, 0.3384], ["Si", 0.1667, 0.8333, 0.3384], ["Si", 0.0, 0.0, 0.3384], ["Si", 0.1667, 0.3333, 0.3384], ["Si", 0.3333, 0.6667, 0.3384], ["Si", 0.3333, 0.1667, 0.3384], ["Si", 0.5, 0.5, 0.3384], ["Si", 0.6667, 0.8333, 0.3384], ["Si", 0.5, 1.0, 0.3384], ["Si", 0.6667, 0.3333, 0.3384], ["Si", 0.8333, 0.6667, 0.3384], ["Si", 0.8333, 0.1667, 0.3384], ["C", 0.1667, 0.6667, 0.3261], ["C", 0.3333, 0.0, 0.3261], ["C", 0.1667, 0.1667, 0.3261], ["C", 0.3333, 0.5, 0.3261], ["C", 0.5, 0.8333, 0.3261], ["C", 0.5, 0.3333, 0.3261], ["C", 0.6667, 0.6667, 0.3261], ["C", 0.8333, 0.0, 0.3261], ["C", 0.6667, 0.1667, 0.3261], ["C", 0.8333, 0.5, 0.3261], ["C", 0.0, 0.8333, 0.3261], ["C", 0.0, 0.3333, 0.3261], ["H", 0.1667, 0.6667, 0.3052], ["H", 0.3333, 0.0, 0.3052], ["H", 0.1667, 0.1667, 0.3052], ["H", 0.3333, 0.5, 0.3052], ["H", 0.5, 0.8333, 0.3052], ["H", 0.5, 0.3333, 0.3052], ["H", 0.6667, 0.6667, 0.3052], ["H", 0.8333, 0.0, 0.3052], ["H", 0.6667, 0.1667, 0.3052], ["H", 0.8333, 0.5, 0.3052], ["H", 0.0, 0.8333, 0.3052], ["H", 0.0, 0.3333, 0.3052], ["Si", 0.9971, 0.4995, 0.0007], ["Si", 0.1646, 0.8352, 0.0005], ["Si", 0.0046, 0.0052, 0.9992], ["Si", 0.1704, 0.3401, 0.9989], ["Si", 0.3362, 0.6691, 0.0002], ["Si", 0.3338, 0.174, 0.999], ["Si", 0.5031, 0.5039, 0.9996], ["Si", 0.6699, 0.8354, 0.9991], ["Si", 0.4979, 0.0017, 0.999], ["Si", 0.6644, 0.3348, 0.998], ["Si", 0.8337, 0.6649, 0.9987], ["Si", 0.8356, 0.1721, 0.9987], ["C", 0.1669, 0.6677, 0.0122], ["C", 0.333, 0.0037, 0.0118], ["C", 0.168, 0.1714, 0.0121], ["C", 0.3361, 0.5038, 0.0125], ["C", 0.5027, 0.837, 0.0118], ["C", 0.5015, 0.3362, 0.012], ["C", 0.6695, 0.6703, 0.012], ["C", 0.8352, 0.0042, 0.0112], ["C", 0.6666, 0.1685, 0.0111], ["C", 0.8309, 0.4986, 0.0123], ["C", 0.9987, 0.8352, 0.0122], ["C", 0.0004, 0.3349, 0.0122], ["Si", 0.1666, 0.6666, 0.049], ["Si", 0.3334, 0.001, 0.0487], ["Si", 0.167, 0.1675, 0.0487], ["Si", 0.3338, 0.5004, 0.0489], ["Si", 0.5008, 0.834, 0.0488], ["Si", 0.5005, 0.3338, 0.0487], ["Si", 0.6673, 0.6675, 0.0487], ["Si", 0.8337, 0.0008, 0.0485], ["Si", 0.6668, 0.1672, 0.0484], ["Si", 0.8322, 0.4994, 0.0488], ["Si", 0.9994, 0.8336, 0.0488], ["Si", 0.9999, 0.3331, 0.0489], ["C", 0.1667, 0.5, 0.0613], ["C", 0.3333, 0.8333, 0.0613], ["C", 0.1667, 1.0, 0.0613], ["C", 0.3333, 0.3333, 0.0613], ["C", 0.5, 0.6667, 0.0613], ["C", 0.5, 0.1667, 0.0613], ["C", 0.6667, 0.5, 0.0613], ["C", 0.8333, 0.8333, 0.0613], ["C", 0.6667, 1.0, 0.0613], ["C", 0.8333, 0.3333, 0.0613], ["C", 0.0, 0.6667, 0.0613], ["C", 0.0, 0.1667, 0.0613], ["Si", 0.1667, 0.5, 0.0983], ["Si", 0.3333, 0.8333, 0.0983], ["Si", 0.1667, 1.0, 0.0983], ["Si", 0.3333, 0.3333, 0.0983], ["Si", 0.5, 0.6667, 0.0983], ["Si", 0.5, 0.1667, 0.0983], ["Si", 0.6667, 0.5, 0.0983], ["Si", 0.8333, 0.8333, 0.0983], ["Si", 0.6667, 1.0, 0.0983], ["Si", 0.8333, 0.3333, 0.0983], ["Si", 0.0, 0.6667, 0.0983], ["Si", 0.0, 0.1667, 0.0983], ["C", 0.1667, 0.6667, 0.1106], ["C", 0.3333, 0.0, 0.1106], ["C", 0.1667, 0.1667, 0.1106], ["C", 0.3333, 0.5, 0.1106], ["C", 0.5, 0.8333, 0.1106], ["C", 0.5, 0.3333, 0.1106], ["C", 0.6667, 0.6667, 0.1106], ["C", 0.8333, 0.0, 0.1106], ["C", 0.6667, 0.1667, 0.1106], ["C", 0.8333, 0.5, 0.1106], ["C", 0.0, 0.8333, 0.1106], ["C", 0.0, 0.3333, 0.1106], ["Si", 0.1667, 0.6667, 0.1475], ["Si", 0.3333, 0.0, 0.1475], ["Si", 0.1667, 0.1667, 0.1475], ["Si", 0.3333, 0.5, 0.1475], ["Si", 0.5, 0.8333, 0.1475], ["Si", 0.5, 0.3333, 0.1475], ["Si", 0.6667, 0.6667, 0.1475], ["Si", 0.8333, 0.0, 0.1475], ["Si", 0.6667, 0.1667, 0.1475], ["Si", 0.8333, 0.5, 0.1475], ["Si", 0.0, 0.8333, 0.1475], ["Si", 0.0, 0.3333, 0.1475], ["C", 1.0, 0.5, 0.1597], ["C", 0.1667, 0.8333, 0.1597], ["C", 0.0, 0.0, 0.1597], ["C", 0.1667, 0.3333, 0.1597], ["C", 0.3333, 0.6667, 0.1597], ["C", 0.3333, 0.1667, 0.1597], ["C", 0.5, 0.5, 0.1597], ["C", 0.6667, 0.8333, 0.1597], ["C", 0.5, 1.0, 0.1597], ["C", 0.6667, 0.3333, 0.1597], ["C", 0.8333, 0.6667, 0.1597], ["C", 0.8333, 0.1667, 0.1597], ["Si", 1.0, 0.5, 0.1966], ["Si", 0.1667, 0.8333, 0.1966], ["Si", 0.0, 0.0, 0.1966], ["Si", 0.1667, 0.3333, 0.1966], ["Si", 0.3333, 0.6667, 0.1966], ["Si", 0.3333, 0.1667, 0.1966], ["Si", 0.5, 0.5, 0.1966], ["Si", 0.6667, 0.8333, 0.1966], ["Si", 0.5, 1.0, 0.1966], ["Si", 0.6667, 0.3333, 0.1966], ["Si", 0.8333, 0.6667, 0.1966], ["Si", 0.8333, 0.1667, 0.1966], ["C", 0.1667, 0.6667, 0.209], ["C", 0.3333, 0.0, 0.209], ["C", 0.1667, 0.1667, 0.209], ["C", 0.3333, 0.5, 0.209], ["C", 0.5, 0.8333, 0.209], ["C", 0.5, 0.3333, 0.209], ["C", 0.6667, 0.6667, 0.209], ["C", 0.8333, 0.0, 0.209], ["C", 0.6667, 0.1667, 0.209], ["C", 0.8333, 0.5, 0.209], ["C", 0.0, 0.8333, 0.209], ["C", 0.0, 0.3333, 0.209], ["H", 0.1667, 0.6667, 0.2298], ["H", 0.3333, 0.0, 0.2298], ["H", 0.1667, 0.1667, 0.2298], ["H", 0.3333, 0.5, 0.2298], ["H", 0.5, 0.8333, 0.2298], ["H", 0.5, 0.3333, 0.2298], ["H", 0.6667, 0.6667, 0.2298], ["H", 0.8333, 0.0, 0.2298], ["H", 0.6667, 0.1667, 0.2298], ["H", 0.8333, 0.5, 0.2298], ["H", 0.0, 0.8333, 0.2298], ["H", 0.0, 0.3333, 0.2298], ["O", 0.3399, 0.6756, 0.9682], ["O", 0.6598, 0.8297, 0.7319], ["Ca", 0.6093, 0.1679, 0.8187], ["Ca", 0.4047, 0.0247, 0.5939], ["O", 0.4042, 0.7067, 0.6771], ["O", 0.5225, 0.2498, 0.6205], ["Ca", 0.1091, 0.0233, 0.595], ["Y", 0.3056, 0.7997, 0.6487], ["Ca", 0.3116, 0.0098, 0.9436], ["Ca", 0.4466, 0.6973, 0.5952], ["Ca", 0.7123, 0.0007, 0.8844], ["O", 0.6455, 0.3571, 0.8409], ["Ca", 0.9688, 0.7986, 0.6478], ["O", 0.5155, 0.8996, 0.6246], ["O", 0.8087, 0.5627, 0.7758], ["O", 0.6743, 0.8388, 0.9665], ["O", 0.6614, 0.3322, 0.9658], ["O", 0.0716, 0.496, 0.9136], ["O", 0.1606, 0.8305, 0.9687], ["Y", 0.3986, 0.0048, 0.7561], ["O", 0.5104, 0.2429, 0.7793], ["Ca", 0.0109, 0.6256, 0.8881], ["O", 0.4286, 0.1377, 0.905], ["O", 0.3271, 0.1192, 0.7314], ["Ca", 0.7395, 0.6941, 0.5933], ["Ca", 0.8842, 0.9385, 0.7057], ["Ca", 0.2677, 0.7675, 0.8211], ["O", 0.1716, 0.3506, 0.9677], ["Y", 0.4114, 0.3268, 0.7539], ["O", 0.5589, 0.051, 0.8591], ["O", 0.8687, 0.5716, 0.6205], ["O", 0.3231, 0.1546, 0.5684], ["O", 0.5084, 0.5099, 0.9683], ["Ca", 0.9773, 0.1298, 0.6496], ["Ca", 0.1873, 0.922, 0.7024], ["Ca", 0.7752, 0.3471, 0.594], ["O", 0.9376, 0.1315, 0.7288], ["O", 0.5379, 0.0011, 0.5668], ["O", 0.2927, 0.665, 0.5668], ["Ca", 0.8538, 0.5773, 0.6998], ["Y", 0.3674, 0.9174, 0.8875], ["Ca", 0.645, 0.7936, 0.6515], ["O", 0.7308, 0.184, 0.9102], ["O", 0.6547, 0.8172, 0.5684], ["O", 0.734, 0.0103, 0.6774], ["O", 0.7419, 0.3566, 0.6737], ["Y", 0.6974, 0.6535, 0.7482], ["O", 0.8779, 0.6704, 0.5666], ["Y", 0.533, 0.8979, 0.7055], ["Y", 0.6368, 0.4617, 0.6481], ["O", 0.8495, 0.1996, 0.5677], ["O", 0.6132, 0.4322, 0.7305], ["Ca", 0.2999, 0.1317, 0.6502], ["O", 0.2032, 0.2451, 0.6223], ["O", 0.6177, 0.1137, 0.731], ["O", 0.2412, 0.847, 0.7838], ["O", 0.2078, 0.3355, 0.567], ["Y", 0.8307, 0.3781, 0.9373], ["Y", 0.0785, 0.6783, 0.5925], ["O", 0.8556, 0.9076, 0.6232], ["Ca", 0.6282, 0.4743, 0.8064], ["O", 0.5142, 0.5298, 0.7744], ["O", 0.0867, 0.3838, 0.6761], ["O", 0.075, 0.0052, 0.6733], ["Y", 0.7469, 0.3457, 0.7572], ["Ca", 0.0374, 0.694, 0.7579], ["Ca", 0.5231, 0.237, 0.7001], ["O", 0.9917, 0.4861, 0.5682], ["O", 0.4929, 0.9991, 0.9669], ["O", 0.9909, 0.497, 0.9686], ["Ca", 0.3098, 0.4562, 0.656], ["Ca", 0.7717, 0.045, 0.7571], ["Y", 0.411, 0.3472, 0.5933], ["O", 0.0097, 0.0118, 0.9673], ["O", 0.7546, 0.1982, 0.7849], ["O", 0.1881, 0.5944, 0.6223], ["Ca", 0.8698, 0.8294, 0.9427], ["O", 0.3128, 0.8257, 0.7262], ["O", 0.4946, 0.8445, 0.9093], ["O", 0.5124, 0.5284, 0.5675], ["O", 0.8369, 0.1796, 0.9659], ["O", 0.9471, 0.4772, 0.73], ["O", 0.1801, 0.8643, 0.5674], ["O", 0.4367, 0.3446, 0.6707], ["O", 0.0903, 0.6965, 0.676], ["Ca", 0.489, 0.6535, 0.9412], ["O", 0.2286, 0.7143, 0.8625], ["O", 0.414, 0.0131, 0.6745], ["O", 0.9272, 0.7691, 0.7285], ["O", 0.3356, 0.1846, 0.9674], ["O", 0.1952, 0.8962, 0.6226], ["Ca", 0.9739, 0.4662, 0.649], ["O", 0.404, 0.4831, 0.9111], ["Ca", 0.642, 0.1258, 0.6489], ["Ca", 0.0291, 0.1889, 0.9417], ["Ca", 0.069, 0.3518, 0.5947], ["Y", 0.1641, 0.6603, 0.9461], ["O", 0.7756, 0.472, 0.9041], ["Ca", 0.4779, 0.3545, 0.938], ["Y", 0.6237, 0.2751, 0.8819], ["O", 0.6257, 0.334, 0.5663], ["O", 0.8349, 0.6555, 0.9675], ["Y", 0.6613, 0.0066, 0.9415], ["O", 0.9614, 0.995, 0.5664], ["O", 0.1735, 0.8115, 0.9134], ["O", 0.834, 0.9843, 0.9177], ["Ca", 0.181, 0.5924, 0.704], ["Ca", 0.7546, 0.0133, 0.5934], ["O", 0.5258, 0.5635, 0.6233], ["Ca", 0.8857, 0.2596, 0.7035], ["Ca", 0.2757, 0.5475, 0.8898], ["O", 0.8641, 0.2384, 0.6247], ["O", 0.7551, 0.6714, 0.6701]]}, "structure_after_r2scan": {"lattice_angstrom": [[9.228, 5.328, 0.0], [-9.228, 5.328, 0.0], [0.0, 0.0, 51.217]], "sites_fractional": [["Si", 0.9959, 0.4899, 0.5349], ["Si", 0.1699, 0.8377, 0.535], ["Si", 0.9932, 0.0018, 0.5352], ["Si", 0.1801, 0.3339, 0.5355], ["Si", 0.325, 0.6684, 0.5356], ["Si", 0.33, 0.1578, 0.5351], ["Si", 0.5023, 0.5041, 0.5353], ["Si", 0.6631, 0.8249, 0.536], ["Si", 0.514, 0.0028, 0.5356], ["Si", 0.6592, 0.3373, 0.5355], ["Si", 0.8486, 0.6688, 0.5354], ["Si", 0.8365, 0.1699, 0.5354], ["C", 0.1592, 0.6647, 0.5231], ["C", 0.3408, 0.9987, 0.5233], ["C", 0.1664, 0.1628, 0.523], ["C", 0.3368, 0.5061, 0.5232], ["C", 0.499, 0.8297, 0.5235], ["C", 0.4924, 0.3318, 0.5231], ["C", 0.6743, 0.6651, 0.5237], ["C", 0.8262, 0.9977, 0.5232], ["C", 0.6712, 0.1742, 0.5232], ["C", 0.8329, 0.4966, 0.523], ["C", 0.0046, 0.8398, 0.5229], ["C", 0.0078, 0.3312, 0.5232], ["Si", 0.1649, 0.6661, 0.486], ["Si", 0.3349, 0.9997, 0.4861], ["Si", 0.1665, 0.1658, 0.486], ["Si", 0.3339, 0.5013, 0.4862], ["Si", 0.4998, 0.8325, 0.4863], ["Si", 0.4981, 0.3328, 0.486], ["Si", 0.6684, 0.6664, 0.4863], ["Si", 0.8314, 0.9993, 0.4862], ["Si", 0.6676, 0.1683, 0.4862], ["Si", 0.833, 0.4991, 0.486], ["Si", 0.0008, 0.8346, 0.486], ["Si", 0.0017, 0.3328, 0.4861], ["C", 0.1667, 0.5, 0.4737], ["C", 0.3333, 0.8333, 0.4737], ["C", 0.1667, 1.0, 0.4737], ["C", 0.3333, 0.3333, 0.4737], ["C", 0.5, 0.6667, 0.4737], ["C", 0.5, 0.1667, 0.4737], ["C", 0.6667, 0.5, 0.4737], ["C", 0.8333, 0.8333, 0.4737], ["C", 0.6667, 1.0, 0.4737], ["C", 0.8333, 0.3333, 0.4737], ["C", 0.0, 0.6667, 0.4737], ["C", 0.0, 0.1667, 0.4737], ["Si", 0.1667, 0.5, 0.4367], ["Si", 0.3333, 0.8333, 0.4367], ["Si", 0.1667, 1.0, 0.4367], ["Si", 0.3333, 0.3333, 0.4367], ["Si", 0.5, 0.6667, 0.4367], ["Si", 0.5, 0.1667, 0.4367], ["Si", 0.6667, 0.5, 0.4367], ["Si", 0.8333, 0.8333, 0.4367], ["Si", 0.6667, 1.0, 0.4367], ["Si", 0.8333, 0.3333, 0.4367], ["Si", 0.0, 0.6667, 0.4367], ["Si", 0.0, 0.1667, 0.4367], ["C", 0.1667, 0.6667, 0.4244], ["C", 0.3333, 0.0, 0.4244], ["C", 0.1667, 0.1667, 0.4244], ["C", 0.3333, 0.5, 0.4244], ["C", 0.5, 0.8333, 0.4244], ["C", 0.5, 0.3333, 0.4244], ["C", 0.6667, 0.6667, 0.4244], ["C", 0.8333, 0.0, 0.4244], ["C", 0.6667, 0.1667, 0.4244], ["C", 0.8333, 0.5, 0.4244], ["C", 0.0, 0.8333, 0.4244], ["C", 0.0, 0.3333, 0.4244], ["Si", 0.1667, 0.6667, 0.3876], ["Si", 0.3333, 0.0, 0.3876], ["Si", 0.1667, 0.1667, 0.3876], ["Si", 0.3333, 0.5, 0.3876], ["Si", 0.5, 0.8333, 0.3876], ["Si", 0.5, 0.3333, 0.3876], ["Si", 0.6667, 0.6667, 0.3876], ["Si", 0.8333, 0.0, 0.3876], ["Si", 0.6667, 0.1667, 0.3876], ["Si", 0.8333, 0.5, 0.3876], ["Si", 0.0, 0.8333, 0.3876], ["Si", 0.0, 0.3333, 0.3876], ["C", 1.0, 0.5, 0.3754], ["C", 0.1667, 0.8333, 0.3754], ["C", 0.0, 0.0, 0.3754], ["C", 0.1667, 0.3333, 0.3754], ["C", 0.3333, 0.6667, 0.3754], ["C", 0.3333, 0.1667, 0.3754], ["C", 0.5, 0.5, 0.3754], ["C", 0.6667, 0.8333, 0.3754], ["C", 0.5, 1.0, 0.3754], ["C", 0.6667, 0.3333, 0.3754], ["C", 0.8333, 0.6667, 0.3754], ["C", 0.8333, 0.1667, 0.3754], ["Si", 1.0, 0.5, 0.3384], ["Si", 0.1667, 0.8333, 0.3384], ["Si", 0.0, 0.0, 0.3384], ["Si", 0.1667, 0.3333, 0.3384], ["Si", 0.3333, 0.6667, 0.3384], ["Si", 0.3333, 0.1667, 0.3384], ["Si", 0.5, 0.5, 0.3384], ["Si", 0.6667, 0.8333, 0.3384], ["Si", 0.5, 1.0, 0.3384], ["Si", 0.6667, 0.3333, 0.3384], ["Si", 0.8333, 0.6667, 0.3384], ["Si", 0.8333, 0.1667, 0.3384], ["C", 0.1667, 0.6667, 0.3261], ["C", 0.3333, 0.0, 0.3261], ["C", 0.1667, 0.1667, 0.3261], ["C", 0.3333, 0.5, 0.3261], ["C", 0.5, 0.8333, 0.3261], ["C", 0.5, 0.3333, 0.3261], ["C", 0.6667, 0.6667, 0.3261], ["C", 0.8333, 0.0, 0.3261], ["C", 0.6667, 0.1667, 0.3261], ["C", 0.8333, 0.5, 0.3261], ["C", 0.0, 0.8333, 0.3261], ["C", 0.0, 0.3333, 0.3261], ["H", 0.1667, 0.6667, 0.3052], ["H", 0.3333, 0.0, 0.3052], ["H", 0.1667, 0.1667, 0.3052], ["H", 0.3333, 0.5, 0.3052], ["H", 0.5, 0.8333, 0.3052], ["H", 0.5, 0.3333, 0.3052], ["H", 0.6667, 0.6667, 0.3052], ["H", 0.8333, 0.0, 0.3052], ["H", 0.6667, 0.1667, 0.3052], ["H", 0.8333, 0.5, 0.3052], ["H", 0.0, 0.8333, 0.3052], ["H", 0.0, 0.3333, 0.3052], ["Si", 0.9945, 0.4969, 0.0014], ["Si", 0.163, 0.8333, 0.0006], ["Si", 0.0031, 0.003, 0.9995], ["Si", 0.1689, 0.3386, 0.9992], ["Si", 0.3351, 0.6674, 0.0005], ["Si", 0.332, 0.1716, 0.9993], ["Si", 0.5013, 0.5023, 0.0003], ["Si", 0.668, 0.8327, 0.9995], ["Si", 0.4969, 0.9999, 0.9993], ["Si", 0.6633, 0.333, 0.9987], ["Si", 0.8318, 0.6628, 0.9991], ["Si", 0.834, 0.1697, 0.999], ["C", 0.1653, 0.6658, 0.012], ["C", 0.3318, 0.0018, 0.0116], ["C", 0.1667, 0.1698, 0.012], ["C", 0.3345, 0.5021, 0.0125], ["C", 0.5014, 0.8353, 0.0117], ["C", 0.4997, 0.3343, 0.012], ["C", 0.6681, 0.6683, 0.0122], ["C", 0.8337, 0.0021, 0.0111], ["C", 0.6655, 0.1667, 0.011], ["C", 0.8293, 0.4971, 0.0125], ["C", 0.9976, 0.8333, 0.0121], ["C", 0.9989, 0.3328, 0.0122], ["Si", 0.1664, 0.6663, 0.0491], ["Si", 0.3332, 0.0007, 0.0488], ["Si", 0.1669, 0.1674, 0.0488], ["Si", 0.3335, 0.5002, 0.0491], ["Si", 0.5006, 0.8337, 0.0489], ["Si", 0.5002, 0.3335, 0.0488], ["Si", 0.6672, 0.6672, 0.0489], ["Si", 0.8335, 0.0005, 0.0486], ["Si", 0.6667, 0.1669, 0.0486], ["Si", 0.832, 0.4992, 0.0491], ["Si", 0.9993, 0.8334, 0.0489], ["Si", 0.9996, 0.3326, 0.049], ["C", 0.1667, 0.5, 0.0613], ["C", 0.3333, 0.8333, 0.0613], ["C", 0.1667, 1.0, 0.0613], ["C", 0.3333, 0.3333, 0.0613], ["C", 0.5, 0.6667, 0.0613], ["C", 0.5, 0.1667, 0.0613], ["C", 0.6667, 0.5, 0.0613], ["C", 0.8333, 0.8333, 0.0613], ["C", 0.6667, 1.0, 0.0613], ["C", 0.8333, 0.3333, 0.0613], ["C", 0.0, 0.6667, 0.0613], ["C", 0.0, 0.1667, 0.0613], ["Si", 0.1667, 0.5, 0.0983], ["Si", 0.3333, 0.8333, 0.0983], ["Si", 0.1667, 1.0, 0.0983], ["Si", 0.3333, 0.3333, 0.0983], ["Si", 0.5, 0.6667, 0.0983], ["Si", 0.5, 0.1667, 0.0983], ["Si", 0.6667, 0.5, 0.0983], ["Si", 0.8333, 0.8333, 0.0983], ["Si", 0.6667, 1.0, 0.0983], ["Si", 0.8333, 0.3333, 0.0983], ["Si", 0.0, 0.6667, 0.0983], ["Si", 0.0, 0.1667, 0.0983], ["C", 0.1667, 0.6667, 0.1106], ["C", 0.3333, 0.0, 0.1106], ["C", 0.1667, 0.1667, 0.1106], ["C", 0.3333, 0.5, 0.1106], ["C", 0.5, 0.8333, 0.1106], ["C", 0.5, 0.3333, 0.1106], ["C", 0.6667, 0.6667, 0.1106], ["C", 0.8333, 0.0, 0.1106], ["C", 0.6667, 0.1667, 0.1106], ["C", 0.8333, 0.5, 0.1106], ["C", 0.0, 0.8333, 0.1106], ["C", 0.0, 0.3333, 0.1106], ["Si", 0.1667, 0.6667, 0.1475], ["Si", 0.3333, 0.0, 0.1475], ["Si", 0.1667, 0.1667, 0.1475], ["Si", 0.3333, 0.5, 0.1475], ["Si", 0.5, 0.8333, 0.1475], ["Si", 0.5, 0.3333, 0.1475], ["Si", 0.6667, 0.6667, 0.1475], ["Si", 0.8333, 0.0, 0.1475], ["Si", 0.6667, 0.1667, 0.1475], ["Si", 0.8333, 0.5, 0.1475], ["Si", 0.0, 0.8333, 0.1475], ["Si", 0.0, 0.3333, 0.1475], ["C", 1.0, 0.5, 0.1597], ["C", 0.1667, 0.8333, 0.1597], ["C", 0.0, 0.0, 0.1597], ["C", 0.1667, 0.3333, 0.1597], ["C", 0.3333, 0.6667, 0.1597], ["C", 0.3333, 0.1667, 0.1597], ["C", 0.5, 0.5, 0.1597], ["C", 0.6667, 0.8333, 0.1597], ["C", 0.5, 1.0, 0.1597], ["C", 0.6667, 0.3333, 0.1597], ["C", 0.8333, 0.6667, 0.1597], ["C", 0.8333, 0.1667, 0.1597], ["Si", 1.0, 0.5, 0.1966], ["Si", 0.1667, 0.8333, 0.1966], ["Si", 0.0, 0.0, 0.1966], ["Si", 0.1667, 0.3333, 0.1966], ["Si", 0.3333, 0.6667, 0.1966], ["Si", 0.3333, 0.1667, 0.1966], ["Si", 0.5, 0.5, 0.1966], ["Si", 0.6667, 0.8333, 0.1966], ["Si", 0.5, 1.0, 0.1966], ["Si", 0.6667, 0.3333, 0.1966], ["Si", 0.8333, 0.6667, 0.1966], ["Si", 0.8333, 0.1667, 0.1966], ["C", 0.1667, 0.6667, 0.209], ["C", 0.3333, 0.0, 0.209], ["C", 0.1667, 0.1667, 0.209], ["C", 0.3333, 0.5, 0.209], ["C", 0.5, 0.8333, 0.209], ["C", 0.5, 0.3333, 0.209], ["C", 0.6667, 0.6667, 0.209], ["C", 0.8333, 0.0, 0.209], ["C", 0.6667, 0.1667, 0.209], ["C", 0.8333, 0.5, 0.209], ["C", 0.0, 0.8333, 0.209], ["C", 0.0, 0.3333, 0.209], ["H", 0.1667, 0.6667, 0.2298], ["H", 0.3333, 0.0, 0.2298], ["H", 0.1667, 0.1667, 0.2298], ["H", 0.3333, 0.5, 0.2298], ["H", 0.5, 0.8333, 0.2298], ["H", 0.5, 0.3333, 0.2298], ["H", 0.6667, 0.6667, 0.2298], ["H", 0.8333, 0.0, 0.2298], ["H", 0.6667, 0.1667, 0.2298], ["H", 0.8333, 0.5, 0.2298], ["H", 0.0, 0.8333, 0.2298], ["H", 0.0, 0.3333, 0.2298], ["O", 0.3387, 0.6735, 0.9682], ["O", 0.6623, 0.7786, 0.7315], ["Ca", 0.6186, 0.1322, 0.8179], ["Ca", 0.391, 0.9862, 0.5925], ["O", 0.4008, 0.658, 0.6772], ["O", 0.5232, 0.204, 0.6207], ["Ca", 0.0988, 0.9784, 0.5937], ["Y", 0.3024, 0.7513, 0.6477], ["Ca", 0.3104, 0.0046, 0.944], ["Ca", 0.4416, 0.6615, 0.5935], ["Ca", 0.6977, 0.974, 0.885], ["O", 0.6583, 0.3204, 0.8412], ["Ca", 0.9668, 0.7529, 0.6471], ["O", 0.5126, 0.8499, 0.6256], ["O", 0.8238, 0.5185, 0.7755], ["O", 0.6713, 0.8337, 0.9665], ["O", 0.6592, 0.328, 0.9662], ["O", 0.0603, 0.4781, 0.9151], ["O", 0.1584, 0.8269, 0.9686], ["Y", 0.4085, 0.9574, 0.7559], ["O", 0.5253, 0.205, 0.7806], ["Ca", 0.0025, 0.6065, 0.8893], ["O", 0.4182, 0.1151, 0.9026], ["O", 0.336, 0.076, 0.7327], ["Ca", 0.7236, 0.6446, 0.5918], ["Ca", 0.8846, 0.8881, 0.7042], ["Ca", 0.3239, 0.7847, 0.8272], ["O", 0.1693, 0.3497, 0.9679], ["Y", 0.4245, 0.2823, 0.7546], ["O", 0.5106, 0.9701, 0.8516], ["O", 0.8584, 0.5238, 0.6212], ["O", 0.3204, 0.1352, 0.5679], ["O", 0.506, 0.5077, 0.9688], ["Ca", 0.9827, 0.0879, 0.6482], ["Ca", 0.1911, 0.8768, 0.702], ["Ca", 0.7513, 0.2931, 0.5924], ["O", 0.9374, 0.0812, 0.7277], ["O", 0.5501, 0.0117, 0.5669], ["O", 0.296, 0.6716, 0.5673], ["Ca", 0.861, 0.5312, 0.6988], ["Y", 0.3559, 0.8944, 0.8883], ["Ca", 0.6449, 0.7483, 0.65], ["O", 0.718, 0.1665, 0.9076], ["O", 0.6515, 0.7995, 0.5682], ["O", 0.731, 0.9613, 0.6775], ["O", 0.743, 0.309, 0.6741], ["Y", 0.7093, 0.6087, 0.7472], ["O", 0.8903, 0.6746, 0.5668], ["Y", 0.5317, 0.8485, 0.7041], ["Y", 0.6388, 0.4169, 0.6473], ["O", 0.8476, 0.1829, 0.5675], ["O", 0.6219, 0.3839, 0.7309], ["Ca", 0.3014, 0.0867, 0.6491], ["O", 0.2048, 0.2015, 0.6228], ["O", 0.6225, 0.0644, 0.7312], ["O", 0.2701, 0.8138, 0.7866], ["O", 0.2171, 0.3354, 0.5671], ["Y", 0.8273, 0.3633, 0.939], ["Y", 0.0803, 0.652, 0.5907], ["O", 0.8581, 0.8648, 0.6227], ["Ca", 0.6481, 0.4373, 0.806], ["O", 0.5295, 0.4879, 0.7749], ["O", 0.0852, 0.3356, 0.6751], ["O", 0.0757, 0.9574, 0.6733], ["Y", 0.7581, 0.3006, 0.7566], ["Ca", 0.0545, 0.6494, 0.7575], ["Ca", 0.5256, 0.1915, 0.6993], ["O", 0.9849, 0.4654, 0.5674], ["O", 0.4928, 0.9975, 0.9668], ["O", 0.9837, 0.4903, 0.9691], ["Ca", 0.3116, 0.4062, 0.6551], ["Ca", 0.7728, 0.995, 0.7555], ["Y", 0.4061, 0.3218, 0.5916], ["O", 0.0074, 0.0083, 0.9675], ["O", 0.7604, 0.1485, 0.7843], ["O", 0.1813, 0.5541, 0.6212], ["Ca", 0.8699, 0.8251, 0.9435], ["O", 0.3089, 0.7752, 0.7273], ["O", 0.4914, 0.8352, 0.9103], ["O", 0.5057, 0.5148, 0.5679], ["O", 0.8341, 0.1756, 0.9654], ["O", 0.9528, 0.4279, 0.7298], ["O", 0.1782, 0.8496, 0.5676], ["O", 0.4383, 0.2963, 0.671], ["O", 0.0891, 0.648, 0.676], ["Ca", 0.4841, 0.646, 0.9417], ["O", 0.2158, 0.6829, 0.8639], ["O", 0.4155, 0.9639, 0.6757], ["O", 0.9363, 0.7223, 0.7288], ["O", 0.3331, 0.1794, 0.9673], ["O", 0.1943, 0.8544, 0.6234], ["Ca", 0.9715, 0.4193, 0.6473], ["O", 0.3993, 0.4703, 0.9115], ["Ca", 0.6393, 0.0768, 0.6477], ["Ca", 0.0331, 0.1852, 0.9424], ["Ca", 0.0549, 0.3185, 0.5923], ["Y", 0.1578, 0.6518, 0.9475], ["O", 0.7654, 0.4577, 0.9054], ["Ca", 0.4834, 0.3536, 0.9404], ["Y", 0.621, 0.2679, 0.8838], ["O", 0.6351, 0.3514, 0.5671], ["O", 0.8307, 0.6512, 0.9677], ["Y", 0.6581, 0.9973, 0.9424], ["O", 0.9726, 0.0081, 0.5668], ["O", 0.1643, 0.7946, 0.9133], ["O", 0.8279, 0.9724, 0.9168], ["Ca", 0.1814, 0.5422, 0.7024], ["Ca", 0.774, 0.989, 0.5918], ["O", 0.5233, 0.5196, 0.6244], ["Ca", 0.8857, 0.2086, 0.7018], ["Ca", 0.2581, 0.5209, 0.8916], ["O", 0.8615, 0.1927, 0.6246], ["O", 0.7572, 0.6271, 0.6708]]}, "definitions": "The barrier for holes is the channel's valence edge less the insulator's, and that for electrons is the insulator's conduction edge less the channel's. By our own rule, the glass's valence edge passes over one filled level for every 20 anions, which in oxides usually puts it 0.2 to 0.7 eV under the highest, and with nitrogen can put it further. Its conduction edge passes over up to as many empty levels that are spread over fewer than ten atoms.", "run_times": ["r²SCAN and HSE06 on the channel's crystal (8 atoms): 8 s on 16 vCPUs (Intel Xeon).", "melt, quench and vibrations of the glass with PET-MAD, 6 runs (101 atoms): 681 to 1,760 s each on 4 vCPUs (AMD EPYC, Intel Xeon).", "r²SCAN relaxation of the glass in the DFT code, 6 runs (101 atoms): 188 to 1,106 s each on 16 vCPUs (Intel Xeon).", "levels of the glass in the DFT code, once with HSE06 and twice with dielectric-dependent PBE0, 6 runs (101 atoms): 273 to 957 s each on 16 vCPUs (Intel Xeon).", "melt and quench of the insulator on the channel with PET-MAD, 10 runs (281 atoms): 476 to 1,694 s each on 16 vCPUs (AMD EPYC, Intel Xeon).", "r²SCAN relaxation of the stack in the DFT code, 10 runs (377 atoms): 290 to 853 s each on 16 vCPUs (Intel Xeon)."]}